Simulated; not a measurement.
{"step": "SiH4* + Cl* → SiH3* + HCl*", "face": "NiSi(111)", "about": "Part of a network of reactions for the thermal atomic layer deposition of NiSi on itself. The slab was cut from the crystal at rev-vdW-DF2's lattice (a = 5.156, b = 3.364, c = 5.600 Å), and is 8.2 Å thick, with its lowest 57% of atoms held and Ni and Si outermost. In rev-vdW-DF2 it had the lowest surface energy, by only 1 to 3%, of 39 endings of 9 low-index faces that aren't polar, each in its smallest cell, at chemical potentials midway between those of the film's equilibria with its two neighbouring solids. In rev-vdW-DF2's tests of this slab with Cl, CO and an adatom, a finer k-mesh than the energies' moved an energy of adsorption by up to 0.01 eV (0.8%), a wider cell (where the site was the same) by 0.009 eV (0.7%), and more held layers by 0.03 eV (2.3%), where the percentages are of those energies' mean size.", "method": "Plane-wave PAW DFT in our DFT code. rev-vdW-DF2 made the structures and vibrations, from starts that learned potentials proposed, and r²SCAN+rVV10, optB88-vdW and RPBE are single points on those structures. optB88-vdW is close kin to rev-vdW-DF2, so their agreement shows little, and RPBE has no dispersion, so it binds large fragments too weakly. A star marks what is adsorbed. Each fragment is alone in its cell on a clean face, where a film that grows is crowded and rough. Energies are electronic, with no zero-point energy unless they say so. The slab is Ni42Si48, with its lowest 51 atoms held, in a cell of 1.16 nm² by 25 Å, with a dipole correction. Its k-mesh is 2×2 shifted for structures and 3×3 shifted for energies, which are extrapolated from a Gaussian smearing of 0.2 eV. Each energy had a search for lower electronic states. rev-vdW-DF2's also tested for a magnet, and the other methods have spin only where it found one. Wavenumbers are with the slab held still, so by the reduced mass the stretch of a bond to one of its atoms is too low, by up to about half where that atom is much the lighter. Reactants and products are each at their lowest found, and apart, from runs that aren't among those timed here. For a metal complex that any cycle doses, a whole silane, H2, O2, O3 and N2O, that is only among the forms in which it lands from the gas. Atoms count as bonded within 1.22 times the sum of their covalent radii plus 0.1 Å, and hollows of different stacking aren't told apart.", "search": "The learned potential PET-MAD began 18 scans and 40 guesses with the bonds half made, and refined the lowest, which it also tried at 24 other places. Another learned potential climbed from 32 copies of the lowest tops. DFT tried 3 of the lowest paths, and a lower one may exist. Moves between sites and conformers are taken to be faster than the step. One calculator jumped between all these structures, which is the likely cause of any warning on its trajectory's energy.", "known_errors": ["Against 15 barriers of small molecules on Ru, Rh, Ir and NiAl, derived from measurements (three are those of functionals that match molecular beams, one of them RPBE), the mean absolute error was 0.41 eV (46% of the mean size) in rev-vdW-DF2, 0.50 (55%) in r²SCAN+rVV10, 0.35 (39%) in optB88-vdW and 0.16 (18%) in RPBE. On average rev-vdW-DF2 put the 7 from the gas 0.56 eV (77%) too low, the 5 splittings on the surface 0.29 eV (31%) too low and the 3 recombinations 0.28 eV (22%) too high. In rev-vdW-DF2, 29 differences between them of over 0.2 eV (0.87 on average) were 58% off, and 86% had the right sign. So rev-vdW-DF2 missed our pass mark (0.2 eV and 25%, with differences under 50% off and 85% right in sign). RPBE met it. Trends between faces are barely tested. No measured case had a halogen, a precursor or a large ligand, or was on Mo or a silicide.", "A random 162 steps were searched again on PET-MAD alone, about three times as hard and from another seed. In rev-vdW-DF2 its top was over 0.1 eV lower (about 14% of a typical barrier) in 24, and that much higher in 11. Only 10 of the lower ones were converged saddles that lead to the products, and those were at most 0.5 eV lower.", "As a test of the program alone, VASP made r²SCAN+rVV10 single points on the same structures for 1099 steps of smaller fragments without spin. Its barriers differed from our DFT code's by a mean 0.004 eV (0.6% of their mean size), and by at most 0.03."], "outcome": "The top is a saddle that was converged on DFT's forces, with a negative curvature along its mode. DFT relaxations from its two sides gave the structures before and after it. Those could stop at 0.05 eV/Å, so either may be a shelf and no true minimum. It's the highest point of a path of several stages, not all of which DFT followed.", "top_above_the_reactants_eV": {"rev-vdW-DF2": 1.29, "r²SCAN+rVV10": 1.31, "optB88-vdW": 1.46, "RPBE": 1.43, "range": "0.17 eV, 12% of their mean size (0.17 eV without RPBE)"}, "reaction_energy_eV": {"rev-vdW-DF2": 0.68, "r²SCAN+rVV10": 0.73, "optB88-vdW": 0.73, "RPBE": 0.62, "range": "0.11 eV, 16% of their mean size (0.05 eV without RPBE)", "signs": "agree"}, "rates": {"about": "By transition-state theory, at kT/h over the highest in free energy of the top and the two sides, with no tunnelling, diffusion or count of equivalent paths. Where two fragments meet, a constant is per site, and is to be multiplied by both coverages. The adsorbate's atoms vibrate harmonically on a rigid slab, with imaginary modes and those under 50 cm⁻¹ raised to that, which understates the entropy of what is loosely bound.", "°C": [200, 300, 400], "forward": {"rev-vdW-DF2_zero_point_change_to_the_top_eV": -0.1, "rev-vdW-DF2_prefactor_over_the_top_at_300_°C_per_s": "7.6e+10", "log10_rate_constant_per_s": {"rev-vdW-DF2": [-1.8, 0.4, 2.0], "r²SCAN+rVV10": [-2.0, 0.3, 1.8], "optB88-vdW": [-3.6, -1.1, 0.7], "RPBE": [-3.3, -0.8, 0.9], "range": [1.8, 1.5, 1.3], "range_without_RPBE": [1.8, 1.5, 1.3]}}, "backward": {"rev-vdW-DF2_zero_point_change_to_the_top_eV": -0.08, "rev-vdW-DF2_prefactor_over_the_top_at_300_°C_per_s": "8.3e+10", "log10_rate_constant_per_s": {"rev-vdW-DF2": [5.3, 6.3, 6.9], "r²SCAN+rVV10": [5.6, 6.5, 7.2], "optB88-vdW": [4.0, 5.2, 6.0], "RPBE": [3.2, 4.6, 5.5], "range": [2.4, 1.9, 1.7], "range_without_RPBE": [1.6, 1.3, 1.2]}}}, "in_rev-vdW-DF2": {"apart": {"SiH4*": "no bond to the slab", "Cl*": "Cl to 1 Si", "HCl*": "no bond to the slab", "SiH3*": "Si to 1 Si"}, "along_the_path": {"before": {"eV_against_the_top_on_the_structures_mesh": -0.84, "parting_Si1–H4_Å": 1.7, "forming_H4–Cl6_Å": 3.16, "bonded": "Si to 1 Ni and 1 Si; H to 1 Ni; H to 1 Si; Cl to 1 Si"}, "top": {"eV_against_the_top_on_the_structures_mesh": 0.0, "parting_Si1–H4_Å": 2.05, "forming_H4–Cl6_Å": 1.66, "bonded": "Si to 1 Ni and 1 Si; H to 1 Ni; Cl to 1 Si"}, "after": {"eV_against_the_top_on_the_structures_mesh": -0.56, "parting_Si1–H4_Å": 3.99, "forming_H4–Cl6_Å": 1.32, "bonded": "Si to 1 Ni and 1 Si; H to 1 Ni"}}, "at_the_top": {"bonds_to_the_slab_Å": {"Si1–Si(s)": [2.36], "Si1–Ni(s)": [2.4], "H3–Ni(s)": [1.62], "Cl6–Si(s)": [2.52]}, "own_bonds_Å": {"Si1–H2": 1.49, "Si1–H3": 1.65, "Si1–H5": 1.49, "H4–Cl6": 1.66}, "bader_charge_e": -0.32, "bader_charges_e": {"Si1": 1.86, "H2": -0.62, "H3": -0.49, "H4": 0.04, "H5": -0.63, "Cl6": -0.49}, "work_function_eV": {"clean": 4.92, "with_it": 4.78}, "d_band_centre_of_the_bonded_atoms_when_clean_eV": -2.02, "largest_move_of_a_slab_atom_Å": 0.26, "wavenumbers_cm-1": "854i 66 96 119 185 204 292 349 446 527 638 732 862 876 1248 1459 2153 2177", "structure_Å": "Si1 0.00 0.00 2.01; H2 1.11 0.47 2.89; H3 0.54 -1.50 1.58; H4 -0.41 1.97 1.62; H5 -1.27 -0.25 2.75; Cl6 -0.63 3.49 2.24; Ni(s) 0.47 -1.21 -0.01; Si(s) -0.12 1.10 -0.08; Si(s) -0.07 4.34 -0.07"}}, "notes": ["SiH4* is taken as it lands from the gas, with no full bond from its Si to the slab. A form with one may be much lower, and may be the one in which it lands on another face."], "run_times": ["a search for a fragment's poses with the learned potential PET-MAD (95 atoms): 354 s on 16 vCPUs (AMD EPYC).", "a search for a step's saddles with the learned potential PET-MAD (96 atoms): 2,432 s on 16 vCPUs (AMD EPYC).", "rev-vdW-DF2 search for a saddle and its ends in our DFT code, with the learned potential PET-MAD choosing the steps, 2 runs (96 atoms): 536 to 592 s each on 16 vCPUs (AMD EPYC).", "rev-vdW-DF2 relaxation of a slab in our DFT code (90 atoms): 40 s on 16 vCPUs (AMD EPYC).", "rev-vdW-DF2 single point on a slab in our DFT code, with a search for lower electronic states, 3 runs (90 to 96 atoms): 27 to 311 s each on 16 vCPUs (AMD EPYC).", "r²SCAN+rVV10 single point on a slab in our DFT code, with a search for lower electronic states, 2 runs (90 to 96 atoms): 126 to 172 s each on 16 vCPUs (AMD EPYC).", "optB88-vdW single point on a slab in our DFT code, with a search for lower electronic states, 2 runs (90 to 96 atoms): 44 to 66 s each on 16 vCPUs (AMD EPYC).", "RPBE single point on a slab in our DFT code, with a search for lower electronic states, 2 runs (90 to 96 atoms): 29 to 62 s each on 16 vCPUs (AMD EPYC).", "searches for saddles and their ends with a learned potential, and not DFT (96 atoms): 12 s on one shared H100.", "rev-vdW-DF2 force constants of an adsorbate by finite differences in our DFT code (96 atoms): 688 s on 16 vCPUs (AMD EPYC)."]}